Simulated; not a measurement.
{"formula": "BaFe2F7", "space_group": "P-1", "property": "magnetocrystalline anisotropy and orbital moments", "method": {"name": "r²SCAN with spin–orbit coupling, by second variation with a local stand-in for r²SCAN's exchange–correlation kernel in the spins' response", "program": "dft", "known_error": "On insulators with first-row d³ or high-spin d⁵ ions in our tests, it missed the measured anisotropy by up to 0.35 meV per magnetic atom."}, "notes": ["These values belong to the calculated collinear order, which may well not be the real one, and another order would have others.", "The finest k-mesh has 1,344 points, with 151 empty bands and a smearing of 0.1 eV.", "The remaining notes are on the crystal's structure and ground state.", "In our tests on five chlorides and bromides, the gap in r²SCAN with a U was up to 1.5 eV too narrow. We have tested no fluoride, whose gap may be several eV too narrow.", "r²SCAN+U can choose the wrong magnetic order, or give one to a crystal that really has none.", "With a U, an order of the d orbitals can distort a crystal far more than it really does."], "caution": "Some of these results are doubtful; see the notes after them.", "values": {"anisotropy_constant_MJ_per_m3": null}, "structure": {"cell": {"a": 5.656, "b": 7.354, "c": 7.408, "alpha": 85.14, "beta": 69.86, "gamma": 68.84}, "sites": [["Ba", "2i", 0.2411, 0.1939, 0.331], ["Fe", "2i", 0.123, 0.7932, 0.0785], ["Fe", "2i", 0.3909, 0.4158, 0.7002], ["F", "2i", 0.01, 0.5811, 0.1699], ["F", "2i", 0.0263, 0.9135, 0.3209], ["F", "2i", 0.2167, 0.0344, 0.9637], ["F", "2i", 0.2416, 0.6961, 0.8099], ["F", "2i", 0.2579, 0.532, 0.4642], ["F", "2i", 0.4823, 0.1603, 0.5905], ["F", "2i", 0.4941, 0.6866, 0.0575]], "relaxed_in": "r²SCAN+U (U = 2.5 eV on Fe)", "starting_structure": "a calculated one from the Open Quantum Materials Database"}, "ground_state": {"method": "r²SCAN+U", "program": "dft", "energy_above_hull_meV_per_atom": 7, "magnetic_order": "ferrimagnetic", "kind_of_order_is_decided_in_this_method": false}, "notes_on_the_results": {"notes": ["None of the figures below is given as a value, since r²SCAN loses the gap that the crystal has in its ground state.", "Spin–orbit coupling is added to the collinear state by second variation. In r²SCAN the spin moments within atomic spheres are Fe2 −3.53, Fe1 3.83, F1 0.07, F7 0.05, F6 −0.08, F2 0.11, F5 −0.08, F3 0.13 μB. This calculation leaves out the U, so its moments and gap differ from the ground state's.", "The easiest direction comes out as [−0.10 1 0.41]. Spins along [1 −0.50 0.37] cost 0.387 meV per magnetic atom more, and along [1 0.10 −0.90], the hardest, 0.513. The barrier between the first two is K = 0.92 MJ/m³, to within about 0.15 from the k-points and their smearing.", "Orbital moments within atomic spheres, in second variation, with the spins along [−0.10 1 0.41] and then along [1 −0.50 0.37], and positive where parallel to the atom's spin: Fe2 0.052 and 0.032; Fe1 0.044 and 0.034 μB.", "In the calculated order, spins are parallel out to 3.16 Å, and opposed in all of the Fe1–Fe2 pairs at 3.50 Å and in all at 3.61 Å. An element's sites are numbered as they come in the structure. The real crystal's pattern can be another.", "The remaining notes are on the crystal's structure and ground state.", "The crystal's relaxation began in space group C2/c with 20 atoms in the primitive cell, and didn't keep that symmetry.", "Started from a learned potential's guess instead, DFT relaxes the crystal into another form, with space group C2 and 13.41 Å³ per atom, which is 5 meV per atom lower.", "The crystal lies 7 meV per atom above another structure of this formula, one from the Materials Project in space group P2_1/c."]}, "run_times": {"this_property": ["r²SCAN single point with force-theorem magnetic anisotropy, 3 runs (20 atoms, spin-polarised): from 1.8 min (75 k-points) to 9.4 min (168 k-points, 1,344-point k-mesh for the non-self-consistent bands) on 16 vCPUs (AMD EPYC), summing to 14 min.", "pymatgen, Ewald sums of magnetic dipoles: 1 s on 4 vCPUs (Intel Xeon).", "Together these used 3.7 vCPU-hours."]}}